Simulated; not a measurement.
{"formula": "BaLaMn2O6", "space_group": "P4/mmm", "property": "barrier to an atom's migration", "of": {"atom": "O", "mechanism": "vacancy", "path": "the easiest"}, "method": {"name": "r²SCAN+U (U = 1.7 eV on Mn) in a supercell, on paths from nudged elastic bands in the learned potential PET-OMat", "program": "The DFT code, with UPET 0.3.1 and ASE 3.30 for the paths", "known_error": ""}, "notes": ["The barrier is the least energy, above the lowest form of one isolated vacancy, at which the hops that were found join into an endless path. The energy to make the vacancy, its binding to other defects, and zero-point motion are left out.", "The supercell has 80 atoms and repeats every 11.1 Å, with the crystal's lattice held. The vacancy is neutral, since the crystal comes out as a metal. If the real one has a gap, its vacancy may be charged, and have another barrier.", "The potential's own figures and the size corrections come from structures that the learned potential PET-OMat relaxed and DFT didn't. The potential was trained on PBE.", "Each energy has its own size correction, for the strain between the defect and its periodic copies, which the potential finds in a cell of 320 atoms.", "An element's sites are numbered in the order in which the structure lists them.", "The search follows a limited number of forms and hops, and can miss a lower path.", "Fixed settings of the search for hops, unless a run says otherwise: BFGS relaxes the defect's forms to 0.015 eV/Å or for 150 steps, whichever comes first. Each hop is first relaxed halfway along, in up to 5 of the roomiest ways past the atoms in between. Only hops that may bear on a barrier, and a few more, get a band, by one of those ways. Another way gets one only if its middle lies below that band's top, so a lower way can be missed. A band starts with 5 to 9 images between its ends, and has springs of 1 eV/Å² and the improved tangent. FIRE moves it to 0.3 eV/Å or for 25 steps, and then, with its top image climbing and looser limits for the others, to 0.04 eV/Å or for 80 steps. A band that passes a resting place is split there. A top image that hasn't settled is then moved on its own, by BFGS. A hop is given up if its ends relax to other places, if over 0.12 eV/Å is left on its top image, or if an atom jumps over 2.2 Å between images. In a larger cell BFGS relaxes each form and saddle to 0.01 eV/Å or for 110 steps, with a saddle kept from moving along its unstable mode, or along its band if none is found. It counts as lost there if its fastest atom's distance to one of its 4 nearest neighbours changes by over 0.3 Å. Any band still running 120 minutes into the search is stopped, and so is any relaxation at 180 minutes.", "Fixed settings of the denser bands in PET-OMat: up to 12 hops that still have no saddle, and may decide the easiest path or the barrier that was asked for, get such bands from two starts, and keep the lower. Those have 7 to 35 images between their ends, whatever number the run has set, and springs of 5 eV/Å². FIRE moves them whole for up to 250 steps, and only then do their top images climb, by BFGS. They are given up 220 minutes into the search, and in this potential the search's other two limits on time are 180 minutes longer than usual.", "Fixed settings of DFT's correction of a hop: it takes up to 10 quasi-Newton steps, which start from the potential's force constants and move no atom over 0.2 Å. They end once the next is predicted to change the energy by under 0.02 eV, or 0.06 after the last that is allowed, and that change is added. A saddle whose first forces reach 0.15 eV/Å (rms) is also tested by a step off it, if any step is left.", "The remaining notes are on the crystal's structure and ground state.", "r²SCAN+U can choose the wrong magnetic order, or give one to a crystal that really has none."], "caution": "Some of these results are doubtful; see the notes after them.", "structure": {"cell": {"a": 3.914, "c": 7.815}, "sites": [["Ba", "1a", 0, 0, 0], ["La", "1b", 0, 0, 0.5], ["Mn", "2h", 0.5, 0.5, 0.252], ["O", "1c", 0.5, 0.5, 0], ["O", "1d", 0.5, 0.5, 0.5], ["O", "4i", 0, 0.5, 0.2691]], "relaxed_in": "r²SCAN+U (U = 1.7 eV on Mn)", "starting_structure": "a calculated one from the Materials Project"}, "values": {"barrier_eV": 0.89, "path_crosses_the_crystal": "in the ab plane", "hops_calculated_in_DFT": [{"between": "O2 and O3", "length_Å": 2.66, "direction": "along ⟨201⟩", "saddle_above_the_lowest_form_eV": 0.89}], "neighbours_of_the_moving_atom": {"at_the_limiting_saddle": "1 Mn at 1.81 Å and 2 La at 2.34 Å", "nearest_other_atom_there": "O at 2.58 Å", "nearest_Mn_there_had_they_not_moved": "1.73 Å", "nearest_Mn_when_it_is_on_its_lattice_site": "2 at 1.96 Å"}, "size_correction_in_the_barrier_eV": -0.01, "by_the_learned_potential_alone": {"barrier_eV": 0.82, "energies_along_the_limiting_hop_without_size_correction_eV": [0.0, 0.14, 0.55, 0.83, 0.76, 0.58, 0.49], "limiting_hop_bows_by_Å": 0.2}}, "ground_state": {"method": "r²SCAN+U", "program": "dft", "energy_above_hull_meV_per_atom": 0, "magnetic_order": "ferromagnetic"}, "notes_on_the_results": {"notes": ["As the potential relaxes it, without DFT, the vacancy is lowest at O2. It is 0.42 eV higher at O3 and 0.99 eV higher at O1.", "For the vacancy, DFT's energy is that of a structure which the potential relaxed and DFT didn't, since DFT's forces on it were already small.", "The supercell's net moment is 58.0 μB with the vacancy at rest, and 58.0 at the saddle. Each was started from one pattern of spins, and other states of the spins or orbitals, which weren't searched, could shift the barrier. With a U and so small a gap there are many such states, so the two cells may have ended in unlike ones.", "On the potential's vacancy and saddle, r²SCAN+U found forces of 0.09 eV/Å (rms). Relaxing the saddle in r²SCAN+U moved atoms by up to 0.10 Å. That took 1 step for the saddle.", "Of 9 candidate hops, the potential has a finished band for 4. The search dropped 1 of the 9 beforehand, for lying over about 5 eV halfway or for sliding to another resting place. With no correction for the cell's size, it has the limiting hop's top at 0.83 eV. The lowest hops that this calculation left to the potential are one from O3 to O3, of 2.77 Å along ⟨110⟩, with its top at 1.53 eV; one from O3 to O1, of 2.87 Å along ⟨201⟩, at 2.08 eV; one from O3 to O3, of 3.61 Å along c, at 2.75 eV. Those with no finished band include one from O2 to O2, of 3.91 Å along a, whose roughly relaxed middle lies at 2.43 eV.", "Joining hops into one network in all three directions takes 2.00 eV, by a calculation that rests partly on structures which only the potential relaxed.", "To the potential this lattice is squeezed, with a mean pressure of 5.5 GPa, which can shift its own values. PET-OMat learned the oxides and fluorides of Mn with a Hubbard U. PET-OMat takes no spins as input, and learned mostly from parallel ones.", "In the supercell the potential has 0.83 eV for the saddle that limits its own easiest path, and on the same structures, with no atom moved, a second potential, MACE-MPA-0, has 0.68 eV.", "The remaining notes are on the crystal's structure and ground state.", "The Mn ions lie on a symmetry axis and, by a rough count from the net moment, may have their d level partly filled, and no run started from a Jahn–Teller distortion that alternates from ion to ion. So r²SCAN+U could have missed a gap that needs such a distortion, or an order of the orbitals or charges.", "The crystal comes out as a metal with its U, which suits insulators: a U favours moments, and an order of charges or orbitals that would open a gap can be missed."]}, "run_times": {"this_property": ["The learned potential PET-OMat, relaxations and nudged elastic bands for a vacancy's hops, then single points of the smaller cell in MACE-MPA-0 (79 atoms, at least 4 paths, minima and saddles relaxed again with 319 atoms): 8.2 min on 16 vCPUs (AMD EPYC).", "The learned potential PET-OMat, finite-difference Hessian to precondition DFT's steps, 2 runs (79 atoms): 36 to 37 s each on 4 vCPUs (Intel Xeon).", "r²SCAN+U single point, 3 runs (79 atoms, 75 k-points, spin-polarised): 80 s to 4.8 min each on 16 vCPUs (AMD EPYC), summing to 11 min.", "Together these used 5.1 vCPU-hours."]}}